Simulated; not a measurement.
{"series": "Mn in place of Co at the interfaces of CoSi2 (fluorite)", "what_changes": "the other material or the faces that meet", "about": "These values are gathered from the members' own records, and the series may have further members that aren't given here. A pair of members is compared in the methods that have both. The methods disagree on it if two put it in opposite orders, each by more than any stated margin, and it's otherwise too close to tell if one is within that margin. Signs are counted likewise. A percentage is null where the mean size is within the margin. Agreement between methods doesn't show that they're right.", "quantities": [{"quantity": "segregation energy, in eV: the guest's lowest form at the interface less its lowest in the bulk, so negative where it's bound", "methods_and_checks": [{"for": ["coincidence interface of Si-terminated CoSi2(111) with two sheets of graphene"], "about": "r²SCAN+rVV10 relaxations, from a learned potential's search, with the other methods as single points on those structures, scaled to their own lattices. They're at 0 K, with one guest in a small periodic cell. A guest is kept to its named sort of site, in the bulk too, though it may prefer another. In our tests on 6 cases at interfaces, twice the area moved the lowest segregation energy by 0.04 eV on average (8% of the mean size, and at most 0.11 eV), and the change in the work of separation by 0.07 eV on average (8% of the mean size, and at most 0.18 eV). Harder searches on other potentials found a form over 0.05 eV lower, in the bulk or at the interface, in none of 20 random cases, and on the faces in 4 of 20. None of those tests had a compound wire or SiO2. Too few measurements could be compared to pass or fail our segregation energies at interfaces. Against the only one, a loosely measured enthalpy at Al's interface with Al₂O₃, r²SCAN bound the guest too weakly, by 57% of the measured size."}, {"for": ["coincidence interface of Si-terminated CoSi2(111) with Si-terminated 3C-SiC(111)", "coincidence interface of Si-terminated CoSi2(111) with β-Si3N4(0001)", "coincidence interface of Si-terminated CoSi2(111) with N-terminated WC-type TaN(0001)", "coincidence interface of Si-terminated CoSi2(111) with N-terminated wurtzite AlN(000-1)", "coincidence interface of Si-terminated CoSi2(111) with Ru(0001)", "coincidence interface of Si-terminated CoSi2(111) with Ta-terminated WC-type TaN(0001)"], "about": "r²SCAN relaxations, from a learned potential's search, with the other methods as single points on those structures, scaled to their own lattices. They're at 0 K, with one guest in a small periodic cell. A guest is kept to its named sort of site, in the bulk too, though it may prefer another. In our tests on 6 cases at interfaces, twice the area moved the lowest segregation energy by 0.04 eV on average (8% of the mean size, and at most 0.11 eV), and the change in the work of separation by 0.07 eV on average (8% of the mean size, and at most 0.18 eV). Harder searches on other potentials found a form over 0.05 eV lower, in the bulk or at the interface, in none of 20 random cases, and on the faces in 4 of 20. None of those tests had a compound wire or SiO2. Too few measurements could be compared to pass or fail our segregation energies at interfaces. Against the only one, a loosely measured enthalpy at Al's interface with Al₂O₃, r²SCAN bound the guest too weakly, by 57% of the measured size."}], "members": [{"member": "coincidence interface of Si-terminated CoSi2(111) with two sheets of graphene", "r²SCAN+rVV10": -0.45, "rev-vdW-DF2": -0.12, "RPBE+D4": -0.34}, {"member": "coincidence interface of Si-terminated CoSi2(111) with Si-terminated 3C-SiC(111)", "r²SCAN": -0.5, "RPBE": -0.42}, {"member": "coincidence interface of Si-terminated CoSi2(111) with β-Si3N4(0001)", "note": "This cell is only 7.5 Å wide, so its energies depend on the coverage. ", "r²SCAN": -0.59, "PBEsol": -0.51, "RPBE": -0.46}, {"member": "coincidence interface of Si-terminated CoSi2(111) with N-terminated WC-type TaN(0001)", "r²SCAN": -1.2, "PBEsol": -1.5, "RPBE": -1.18}, {"member": "coincidence interface of Si-terminated CoSi2(111) with N-terminated wurtzite AlN(000-1)", "r²SCAN": -1.38, "PBEsol": -1.07, "RPBE": -1.09}, {"member": "coincidence interface of Si-terminated CoSi2(111) with Ru(0001)", "r²SCAN": -1.07}, {"member": "coincidence interface of Si-terminated CoSi2(111) with Ta-terminated WC-type TaN(0001)", "r²SCAN": -0.82}]}, {"quantity": "change in the ideal work of separation, in eV for each guest, when the interface is parted into two free faces, with the guest on the face of the wire", "methods_and_checks": [{"for": ["coincidence interface of Si-terminated CoSi2(111) with two sheets of graphene"], "about": "r²SCAN+rVV10 relaxations, from a learned potential's search, with the other methods as single points on those structures, scaled to their own lattices. They're at 0 K, with one guest in a small periodic cell. A guest is kept to its named sort of site, in the bulk too, though it may prefer another. In our tests on 6 cases at interfaces, twice the area moved the lowest segregation energy by 0.04 eV on average (8% of the mean size, and at most 0.11 eV), and the change in the work of separation by 0.07 eV on average (8% of the mean size, and at most 0.18 eV). Harder searches on other potentials found a form over 0.05 eV lower, in the bulk or at the interface, in none of 20 random cases, and on the faces in 4 of 20. None of those tests had a compound wire or SiO2. This sort missed its lab check, of the sign of a guest's effect on adhesion. With the guest in the lowest form that counted on either face, r²SCAN (in some cases r²SCAN+rVV10) had the right sign in 12 of 13 cases where it lowers a measured adhesion, and in 6 of 11 where it raises one (3 of 11 before we found values on oxides' faces unsound, and stopped counting them). With the guest kept on the wire's face those were 9 of 13 and 9 of 11. Most of the measurements are loose, and a bare face can be far more reactive than a real one."}, {"for": ["coincidence interface of Si-terminated CoSi2(111) with Si-terminated 3C-SiC(111)", "coincidence interface of Si-terminated CoSi2(111) with β-Si3N4(0001)", "coincidence interface of Si-terminated CoSi2(111) with N-terminated WC-type TaN(0001)", "coincidence interface of Si-terminated CoSi2(111) with N-terminated wurtzite AlN(000-1)", "coincidence interface of Si-terminated CoSi2(111) with Ru(0001)", "coincidence interface of Si-terminated CoSi2(111) with Ta-terminated WC-type TaN(0001)"], "about": "r²SCAN relaxations, from a learned potential's search, with the other methods as single points on those structures, scaled to their own lattices. They're at 0 K, with one guest in a small periodic cell. A guest is kept to its named sort of site, in the bulk too, though it may prefer another. In our tests on 6 cases at interfaces, twice the area moved the lowest segregation energy by 0.04 eV on average (8% of the mean size, and at most 0.11 eV), and the change in the work of separation by 0.07 eV on average (8% of the mean size, and at most 0.18 eV). Harder searches on other potentials found a form over 0.05 eV lower, in the bulk or at the interface, in none of 20 random cases, and on the faces in 4 of 20. None of those tests had a compound wire or SiO2. This sort missed its lab check, of the sign of a guest's effect on adhesion. With the guest in the lowest form that counted on either face, r²SCAN (in some cases r²SCAN+rVV10) had the right sign in 12 of 13 cases where it lowers a measured adhesion, and in 6 of 11 where it raises one (3 of 11 before we found values on oxides' faces unsound, and stopped counting them). With the guest kept on the wire's face those were 9 of 13 and 9 of 11. Most of the measurements are loose, and a bare face can be far more reactive than a real one."}], "members": [{"member": "coincidence interface of Si-terminated CoSi2(111) with two sheets of graphene", "r²SCAN+rVV10": -0.01, "rev-vdW-DF2": 0.01, "RPBE+D4": 0.05}, {"member": "coincidence interface of Si-terminated CoSi2(111) with Si-terminated 3C-SiC(111)", "r²SCAN": -0.14, "RPBE": 0.11}, {"member": "coincidence interface of Si-terminated CoSi2(111) with β-Si3N4(0001)", "note": "This cell is only 7.5 Å wide, so its energies depend on the coverage. So its faces are metastable, and the value of a guest that disturbs them is unsure by up to about 0.8 eV. ", "r²SCAN": 0.09, "PBEsol": 0.39, "RPBE": 0.24}, {"member": "coincidence interface of Si-terminated CoSi2(111) with N-terminated WC-type TaN(0001)", "note": "The clean CoSi2 parts more easily within itself, so this isn't where the joint would break, and its own atoms may also gain by staying on the other face. So its faces are metastable, and the value of a guest that disturbs them is unsure by up to about 1.6 eV.", "r²SCAN": 0.64, "PBEsol": 0.9, "RPBE": 0.87}, {"member": "coincidence interface of Si-terminated CoSi2(111) with N-terminated wurtzite AlN(000-1)", "r²SCAN": 0.82, "PBEsol": 0.92, "RPBE": 0.83}, {"member": "coincidence interface of Si-terminated CoSi2(111) with Ru(0001)", "note": "The clean CoSi2 parts more easily within itself, so this isn't where the joint would break, and its own atoms may also gain by staying on the other face.", "r²SCAN": 0.52}, {"member": "coincidence interface of Si-terminated CoSi2(111) with Ta-terminated WC-type TaN(0001)", "r²SCAN": 0.29}]}, {"quantity": "change in the ideal work of separation, in eV for each guest, when the interface is parted into two free faces, with the guest on the face of the other material", "methods_and_checks": ["r²SCAN relaxations, from a learned potential's search, with the other methods as single points on those structures, scaled to their own lattices. They're at 0 K, with one guest in a small periodic cell. A guest is kept to its named sort of site, in the bulk too, though it may prefer another. In our tests on 6 cases at interfaces, twice the area moved the lowest segregation energy by 0.04 eV on average (8% of the mean size, and at most 0.11 eV), and the change in the work of separation by 0.07 eV on average (8% of the mean size, and at most 0.18 eV). Harder searches on other potentials found a form over 0.05 eV lower, in the bulk or at the interface, in none of 20 random cases, and on the faces in 4 of 20. None of those tests had a compound wire or SiO2. This sort missed its lab check, of the sign of a guest's effect on adhesion. With the guest in the lowest form that counted on either face, r²SCAN (in some cases r²SCAN+rVV10) had the right sign in 12 of 13 cases where it lowers a measured adhesion, and in 6 of 11 where it raises one (3 of 11 before we found values on oxides' faces unsound, and stopped counting them). With the guest kept on the wire's face those were 9 of 13 and 9 of 11. Most of the measurements are loose, and a bare face can be far more reactive than a real one."], "members": [{"member": "coincidence interface of Si-terminated CoSi2(111) with Si-terminated 3C-SiC(111)", "r²SCAN": 0.48, "RPBE": 0.65}, {"member": "coincidence interface of Si-terminated CoSi2(111) with N-terminated wurtzite AlN(000-1)", "r²SCAN": -1.31}, {"member": "coincidence interface of Si-terminated CoSi2(111) with Ru(0001)", "note": "The clean CoSi2 parts more easily within itself, so this isn't where the joint would break, and its own atoms may also gain by staying on the other face.", "r²SCAN": 1.11, "PBEsol": 1.87, "RPBE": 1.46}, {"member": "coincidence interface of Si-terminated CoSi2(111) with Ta-terminated WC-type TaN(0001)", "r²SCAN": 0.89}]}]}